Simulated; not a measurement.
{"formula": "La2YInO6", "space_group": "P2_1/c", "property": "phonon spectrum", "method": {"name": "harmonic phonons by finite displacements in r²SCAN", "program": "The DFT code for the forces and phonopy 4.13 for the interpolation, with our own scripts for the force constants and sums", "known_error": "In our tests of r²SCAN on insulators without moments, the highest optical frequency at Γ, without any longitudinal shift, was typically 1.3% from the measured one (91 crystals) and the entropy at 298 K 1.2% (62), with nine in ten within about 6 and 4%, but one soft polar mode was 30% too low."}, "notes": ["The force constants are from frozen waves at 8 distinct wavevectors, on a superlattice that is at least 11 Å across.", "The LO–TO splitting is from Born charges and ε∞ found by perturbation theory with r²SCAN.", "The sums over the modes are given whether or not the crystal survives to each temperature, and leave out anharmonicity and thermal expansion.", "An instability between the calculated wavevectors could be missed, as could a weak one to a uniform strain.", "The Debye temperature is that of a Debye spectrum with the same mean frequency, and can lie far from the usual one, which rests on the sound waves.", "The dispersion's lines are in the reciprocal axes of the conventional cell, and run from Γ up to the wave that doubles the primitive cell. A point with * is interpolated, which is least sure for the lowest branches, and can make a real mode imaginary. At ζ = 0 the longitudinal modes have their shift for that direction.", "Wavevectors q are in the reciprocal axes of the conventional cell.", "The remaining notes are on the crystal's structure and ground state.", "The gap in r²SCAN is typically 20 to 30% too narrow, by our tests."], "structure": {"cell": {"a": 5.806, "b": 6.017, "c": 10.169, "beta": 124.36}, "sites": [["La", "4e", 0.2668, 0.0516, 0.7508], ["Y", "2a", 0, 0, 0], ["In", "2d", 0.5, 0, 0.5], ["O", "4e", 0.1321, 0.0521, 0.254], ["O", "4e", 0.2645, 0.6943, 0.0646], ["O", "4e", 0.3742, 0.1995, 0.0643]], "relaxed_in": "r²SCAN", "starting_structure": "a calculated one from the Alexandria database"}, "values": {"has_imaginary_modes": false, "highest_frequency_cm-1": 612, "optical_frequencies_at_gamma_cm-1": [78, 91, 95, 99, 100, 105, 108, 112, 116, 121, 132, 138, 141, 147, 151, 174, 180, 183, 195, 201, 203, 218, 226, 233, 240, 242, 245, 245, 254, 261, 269, 292, 304, 308, 309, 321, 331, 346, 358, 370, 378, 386, 424, 429, 441, 442, 450, 453, 478, 480, 480, 483, 492, 511, 556, 608, 611], "frequencies_at_zone_boundary_cm-1": {"q = (1/2, 1/2, 1/2)": [49, 49, 69, 69, 90, 90, 96, 96, 100, 100, 120, 120, 138, 138, 144, 144, 154, 154, 182, 182, 185, 185, 194, 194, 194, 194, 226, 226, 267, 267, 269, 269, 270, 270, 298, 298, 320, 320, 335, 335, 343, 343, 353, 353, 426, 426, 446, 446, 468, 468, 470, 470, 481, 481, 507, 507, 588, 588, 594, 594], "q = (0, 0, 1/2)": [57, 57, 63, 63, 77, 77, 99, 99, 108, 108, 124, 124, 126, 126, 139, 139, 165, 165, 181, 181, 185, 185, 194, 194, 230, 230, 238, 238, 247, 247, 251, 251, 259, 259, 296, 296, 328, 328, 332, 332, 360, 360, 372, 372, 424, 424, 445, 445, 459, 459, 464, 464, 482, 482, 501, 501, 562, 562, 611, 611], "q = (0, 1/2, 1/2)": [60, 60, 68, 68, 80, 80, 89, 89, 105, 105, 113, 113, 157, 157, 158, 158, 168, 168, 178, 178, 181, 181, 198, 198, 209, 209, 224, 224, 249, 249, 249, 249, 280, 280, 297, 297, 330, 330, 346, 346, 350, 350, 355, 355, 409, 409, 434, 434, 460, 460, 468, 468, 482, 482, 503, 503, 598, 598, 603, 603], "q = (1/2, 0, 0)": [62, 72, 76, 79, 85, 86, 91, 92, 95, 99, 106, 109, 135, 141, 144, 145, 164, 173, 178, 179, 179, 189, 194, 202, 203, 217, 225, 227, 229, 241, 244, 250, 276, 276, 297, 312, 320, 326, 326, 335, 340, 351, 360, 367, 397, 414, 420, 425, 458, 475, 475, 478, 479, 496, 498, 517, 594, 599, 604, 604], "q = (1/2, 0, 1/2)": [67, 67, 73, 73, 78, 78, 85, 85, 106, 106, 116, 116, 136, 136, 150, 150, 157, 157, 168, 168, 189, 189, 197, 197, 211, 211, 229, 229, 239, 239, 247, 247, 274, 274, 312, 312, 320, 320, 334, 334, 344, 344, 357, 357, 414, 414, 430, 430, 452, 452, 472, 472, 493, 493, 509, 509, 596, 596, 604, 604], "q = (0, 1/2, 0)": [70, 70, 73, 73, 84, 84, 92, 92, 108, 108, 117, 117, 121, 121, 158, 158, 165, 165, 177, 177, 189, 189, 197, 197, 208, 208, 232, 232, 249, 249, 252, 252, 281, 281, 300, 300, 315, 315, 342, 342, 346, 346, 365, 365, 430, 430, 436, 436, 449, 449, 461, 461, 486, 486, 504, 504, 593, 593, 608, 608], "q = (1/2, 1/2, 0)": [79, 79, 79, 79, 82, 82, 86, 86, 108, 108, 111, 111, 137, 137, 140, 140, 162, 162, 171, 171, 181, 181, 192, 192, 216, 216, 222, 222, 262, 262, 267, 267, 278, 278, 282, 282, 329, 329, 341, 341, 344, 344, 348, 348, 416, 416, 455, 455, 463, 463, 479, 479, 481, 481, 496, 496, 591, 591, 595, 595]}, "dispersion_cm-1": {"(ζ, 0, 0)": {"ζ = 0": [0, 0, 0, 78, 91, 99, 100, 104, 105, 108, 112, 116, 121, 134, 141, 147, 151, 159, 174, 180, 183, 197, 201, 212, 226, 232, 233, 242, 245, 245, 248, 261, 262, 269, 292, 305, 308, 318, 321, 346, 358, 370, 378, 386, 424, 429, 436, 442, 446, 450, 478, 479, 480, 483, 484, 492, 556, 596, 608, 611], "ζ = 1/4*": [48, 51, 67, 77, 83, 88, 93, 95, 103, 108, 111, 126, 127, 138, 143, 147, 149, 153, 164, 171, 184, 201, 205, 208, 220, 224, 227, 237, 238, 246, 247, 255, 262, 274, 298, 304, 319, 322, 325, 340, 348, 362, 363, 369, 416, 418, 430, 430, 454, 467, 476, 479, 481, 484, 493, 505, 578, 594, 605, 611], "ζ = 1/2": [62, 72, 76, 79, 85, 86, 91, 92, 95, 99, 106, 109, 135, 141, 144, 145, 164, 173, 178, 179, 179, 189, 194, 202, 203, 217, 225, 227, 229, 241, 244, 250, 276, 276, 297, 312, 320, 326, 326, 335, 340, 351, 360, 367, 397, 414, 420, 425, 458, 475, 475, 478, 479, 496, 498, 517, 594, 599, 604, 604]}, "(0, ζ, 0)": {"ζ = 0": [0, 0, 0, 78, 95, 95, 99, 100, 105, 108, 112, 116, 121, 132, 138, 141, 147, 163, 174, 181, 190, 195, 201, 203, 218, 226, 234, 240, 242, 245, 254, 261, 268, 292, 304, 306, 309, 321, 328, 331, 358, 370, 378, 386, 402, 424, 437, 441, 442, 450, 453, 478, 480, 483, 492, 511, 556, 608, 611, 611], "ζ = 1/4*": [41, 46, 76, 81, 87, 92, 92, 99, 100, 111, 114, 114, 119, 129, 137, 150, 153, 155, 176, 182, 192, 199, 202, 208, 208, 213, 234, 237, 238, 253, 256, 259, 273, 286, 301, 305, 313, 320, 323, 341, 345, 362, 368, 377, 423, 429, 434, 437, 447, 452, 453, 466, 481, 489, 497, 509, 570, 606, 608, 611], "ζ = 1/2": [70, 70, 73, 73, 84, 84, 92, 92, 108, 108, 117, 117, 121, 121, 158, 158, 165, 165, 177, 177, 189, 189, 197, 197, 208, 208, 232, 232, 249, 249, 252, 252, 281, 281, 300, 300, 315, 315, 342, 342, 346, 346, 365, 365, 430, 430, 436, 436, 449, 449, 461, 461, 486, 486, 504, 504, 593, 593, 608, 608]}, "(0, 0, ζ)": {"ζ = 0": [0, 0, 0, 78, 91, 99, 100, 105, 108, 112, 116, 119, 121, 137, 141, 147, 150, 151, 174, 180, 183, 201, 201, 215, 226, 230, 233, 242, 243, 245, 245, 254, 261, 269, 292, 306, 308, 321, 331, 346, 358, 370, 378, 386, 420, 424, 429, 442, 442, 450, 478, 478, 480, 483, 492, 510, 556, 566, 608, 611], "ζ = 1/4*": [30, 33, 52, 74, 82, 87, 97, 102, 104, 111, 118, 123, 128, 134, 138, 148, 152, 160, 172, 183, 184, 194, 196, 208, 228, 230, 233, 243, 244, 246, 247, 253, 260, 265, 293, 302, 316, 320, 331, 352, 352, 370, 372, 376, 420, 428, 439, 443, 447, 452, 473, 474, 480, 483, 496, 508, 558, 565, 609, 611], "ζ = 1/2": [57, 57, 63, 63, 77, 77, 99, 99, 108, 108, 124, 124, 126, 126, 139, 139, 165, 165, 181, 181, 185, 185, 194, 194, 230, 230, 238, 238, 247, 247, 251, 251, 259, 259, 296, 296, 328, 328, 332, 332, 360, 360, 372, 372, 424, 424, 445, 445, 459, 459, 464, 464, 482, 482, 501, 501, 562, 562, 611, 611]}}, "density_of_states": {"bin_width_cm-1": 40, "percent_of_modes": [0, 7, 12, 9, 10, 9, 9, 5, 10, 2, 5, 8, 7, 0, 4, 3]}, "mean_frequency_cm-1": 279, "mean_frequency_by_element_cm-1": {"La": 127, "Y": 206, "In": 177, "O": 359}, "debye_temperature_of_the_mean_frequency_K": 536, "widest_gap_cm-1": 39, "branch_groups": [{"branches": 44, "range_cm-1": [0, 386], "kinetic_energy_percent": {"O": 47, "La": 27, "In": 13, "Y": 13}}, {"branches": 12, "range_cm-1": [397, 517], "kinetic_energy_percent": {"O": 96}}, {"branches": 4, "range_cm-1": [556, 612], "kinetic_energy_percent": {"O": 96}}], "zero_point_energy_meV_per_atom": 52.0, "vibrational_free_energy_meV_per_atom": {"50 K": 52, "100 K": 49, "200 K": 37, "298 K": 16, "600 K": -87, "1000 K": -281}, "vibrational_entropy_J_per_K_mol_atoms": {"50 K": 2.0, "100 K": 6.9, "200 K": 16.6, "298 K": 24.4, "600 K": 40.2, "1000 K": 52.5}, "isochoric_heat_capacity_J_per_K_mol_atoms": {"50 K": 4.3, "100 K": 10.3, "200 K": 17.7, "298 K": 20.9, "600 K": 23.8, "1000 K": 24.5}, "isochoric_specific_heat_at_298_K_J_per_g_K": 0.362, "mean_on_site_force_constant_N_per_m": {"La": 178, "Y": 265, "In": 260, "O": 140}, "rms_displacement_along_one_axis_at_298_K_Å": {"La": 0.078, "Y": 0.066, "In": 0.063, "O": 0.095}, "rms_displacement_along_one_axis_at_0_K_Å": {"La": 0.035, "Y": 0.034, "In": 0.032, "O": 0.061}, "rms_displacement_by_axis_at_298_K_Å": {"La": {"a": 0.077, "b": 0.073, "c": 0.082}, "Y": {"a": 0.067, "b": 0.065, "c": 0.069}, "In": {"a": 0.063, "b": 0.062, "c": 0.063}, "O": {"a": 0.092, "b": 0.091, "c": 0.098}}}, "ground_state": {"method": "r²SCAN", "program": "dft", "energy_above_hull_meV_per_atom": 13, "magnetic_order": "none"}, "notes_on_the_results": {"notes": ["The optical frequencies at Γ are without the shift of the longitudinal modes, which takes none above the highest.", "The zone's boundary is listed only where a wave doubles the cell. The softest mode there has 63% of its kinetic energy on La and 21% on O. O moves furthest."]}, "run_times": {"this_property": ["r²SCAN single point, 37 runs (20 atoms, 32 k-points): 20 to 36 s each on 4 vCPUs (AMD EPYC), summing to 17 min.", "r²SCAN single point, 108 runs (40 atoms, 16 k-points): 11 to 19 s each on 16 vCPUs (AMD EPYC), summing to 27 min.", "r²SCAN DFPT permittivity and Born charges with their ground state (20 atoms, 36 k-points, further k-points of its own for the field's response): 18 s on 16 vCPUs (AMD EPYC).", "phonopy, phonon spectrum and thermal properties from given force constants (20 atoms): 5 s on 4 vCPUs (AMD EPYC).", "phonopy, phonon density of states from given force constants (20 atoms): 2 s on 4 vCPUs (AMD EPYC).", "phonopy, phonon dispersion from given force constants (20 atoms): 1 s on 4 vCPUs (AMD EPYC).", "Together these used 8.4 vCPU-hours."]}}